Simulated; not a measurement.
{"formula": "PrRu2P2", "space_group": "I4/mmm", "property": "optical response and colour of a metal", "method": {"name": "r²SCAN", "program": "our DFT code", "known_error": "In our tests on 21 metals, its reflectance near 633 nm missed the measured one by 4 percentage points in the median, but by 19 to 28 in copper, TiN and AuAl₂, and in an earlier test by 38 in VN."}, "notes": ["The spectrum is that of independent particles, without local fields or spin–orbit coupling. The free electrons' damping isn't calculated, but taken as 0.1 eV. The transitions between bands are smeared by 0.1 eV, and their lifetimes, which would smooth peaks and dips, are left out.", "A reflectance is a flat surface's at normal incidence, and the colour is that of its mirror reflection in daylight. They and ε are means over polarisations. The film is free-standing and has that mean ε, and the sunlight is AM1.5G. The sphere is far smaller than the wavelength, and a value for a range is a mean over photon energy.", "The 4f electrons of Pr are held in the core, so every transition from or to them is missing.", "The lowest plasmon is taken as the first energy at which ε₁ rises through zero with an ε₂ under 2, or under 5 if that zero is sharp. The strongest peak of energy loss can lie far higher. Over 8 eV ε₁ often grazes zero, so the plasmon can be many eV wide, and another zero could have counted. Its energy hasn't been tested against measurement.", "The remaining notes are on the crystal's structure and ground state.", "Pr is calculated as trivalent, with its 4f electrons held in the core, so their moment and levels are left out. Its PAW file is pslibrary's, regenerated with an added f projector that was set by agreement with VASP."], "structure": {"cell": {"a": 4.025, "c": 10.658}, "sites": [["Pr", "2a", 0, 0, 0], ["Ru", "4d", 0, 0.5, 0.25], ["P", "4e", 0, 0, 0.3582]], "relaxed_in": "r²SCAN", "starting_structure": "a calculated one from the Materials Project"}, "values": {"unscreened_plasma_energy_of_free_electrons_eV": 4.79, "least_unscreened_plasma_energy_over_polarisations_eV": 4.09, "polarisation_of_plasmon_and_onset": "along c", "lowest_plasmon_eV": 18.97, "interband_onset_eV": null, "reflectance_percent": {"450 nm": 43, "550 nm": 43, "633 nm": 42, "650 nm": 42}, "permittivity_at_633_nm": {"ε1": 5.6, "ε2": 12}, "interband_ε2": {"0.5 eV": 14, "0.75 eV": 20, "1 eV": 17, "1.25 eV": 11, "1.5 eV": 14, "2 eV": 12, "3 eV": 12, "5 eV": 10}, "colour_CIELAB": {"L*": 71, "a*": 0, "b*": 0, "C*": 1}, "sunlight_absorbed_by_an_opaque_piece_percent": 50, "daylight_through_a_10_nm_film_percent": 32, "width_of_hyperbolic_range_eV": 0.0, "absorption_of_a_small_sphere_in_water_um2_per_um3": {"400 to 700 nm": 16, "700 to 1350 nm": 7.7}, "mean_interband_ε2_from_800_to_2500_nm": 16}, "ground_state": {"method": "r²SCAN", "program": "our DFT code", "energy_above_hull_meV_per_atom": 0, "magnetic_order_without_4f_moments": "none"}, "notes_on_the_results": {"notes": ["The free electrons' plasma energy is 4.79 eV (4.1 across c and 5.9 along c). The plasmon is given for light polarised along c, where the crystal conducts best. That polarisation's ε₁ first rises through zero at 2.02 eV, but with an ε₂ of 8.7 that is too damped to count as a plasmon. The lowest zero that is sharp, or has little loss, is the plasmon at 18.97 eV.", "Up to 8 eV, the mean ε₂ of the transitions between bands has local peaks of 23 at 0.8 eV, 16 at 2.6 eV and 12 at 5.4 eV. For light polarised along c, the ε₂ of the transitions between bands is already over 1 at 0.3 eV, the lowest energy that is looked at, so no onset is given. A clear window, in which it stays under 1 just above the plasmon, is looked for only where the plasmon lies under 5 eV.", "At 633 nm, by axis, ε is 8.6 + 14i across c and −0.40 + 8.4i along c.", "The absorption of a small sphere of it in water has no strong, clear peak between 0.5 and 5 eV, but rises to 37 μm² per μm³ by 5 eV. The sphere's plasmon needs ε₁ near −3.5 and a small ε₂.", "From 1.11 eV to 2.02 eV, ε₁ is negative for one polarisation and positive for another, and that is the widest of several such stretches. But to count as hyperbolic it has to be larger in size than ε₂ in both, and no such range is 0.05 eV wide. Within that stretch it comes nearest at 1.40 eV, where ε is 10 + 15i across c and −8.8 + 9.1i along c."]}, "run_times": {"this_property": ["Our DFT code, r²SCAN single point with independent-particle optics (5 atoms, 800 k-points, 42 empty bands): 4.2 min on 4 vCPUs (AMD EPYC)."]}}